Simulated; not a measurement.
{"formula": "NaLiMnO3", "space_group": "C2/m", "property": "orbital make-up of the electronic states", "method": {"name": "r²SCAN+U (U = 1.7 eV on Mn), with Löwdin's projections of the states", "program": "our DFT code", "known_error": "In our tests on eleven compounds of Cr to Ni, VASP's U, which acts on other orbitals than our DFT code's, gave the d states 1 to 9 points more of the valence edge, in one made the lowest empty state another band's, and moved the d states' centre up by up to 0.4 eV and the anion's p down by up to 0.6 in the five where those were compared, while another choice of orbitals often changes a share by 10 to 60% of itself."}, "notes": ["Our DFT code projects the states on free atoms' orbitals, made orthogonal by Löwdin's method, and our own script averages over energy, so counts and shares are approximate.", "A shell's centre is the mean energy of the middle 80% of its filled states, over all its element's atoms, and its marks are the means around their 10% and 90% points. Its count includes its share of the bonds, so a formally empty shell has one too.", "What a shell has below the lowest energy that is counted, as in the 2s bands of N, O and F, is left out, so its count can be short.", "Energies are from the valence-band top, and states are counted down to −12 eV. A shell may have gaps between its marks, so its centre is a mean and needn't be a level. Weight in a distant band can pull a mark far out, and the centre too.", "The U lowers the filled states of the shell that it acts on and raises the empty ones, so these figures depend on its size.", "The shares of the highest filled and the lowest empty state are means over any states that are degenerate with them. Those within 0.3 eV can differ, since a flatter band nearby can outweigh that state.", "The rest of the states lies in shells that aren't named, such as most elements' outer s, or in no orbital, as between the atoms. Most metals' empty p shells aren't projected on, so their neighbours' counts and shares take in part of that weight.", "The remaining notes are on the crystal's structure and ground state.", "In our tests on oxides, the gap in r²SCAN with a U missed measured ones by 0.5 eV on average, and was about as often too wide as too narrow.", "r²SCAN+U can choose the wrong magnetic order, or give one to a crystal that really has none."], "caution": "The crystal's structure or ground state is in some doubt; see the notes after the results.", "values": {"filled_shells": {"Mn 3d": {"electrons_per_atom": 4.8, "centre_eV": -3.56, "lower_mark_eV": -5.4, "upper_mark_eV": -1.0}, "O 2p": {"electrons_per_atom": 5.1, "centre_eV": -2.26, "lower_mark_eV": -4.5, "upper_mark_eV": -0.5}}, "shares_within_0.3_eV_of_the_valence_band_top_percent": {"O 2p": 81, "Mn 3d": 17, "the rest": 2}, "shares_within_0.3_eV_of_the_conduction_band_bottom_percent": {"Mn 3d": 54, "O 2p": 36, "the rest": 10}, "shares_of_the_highest_filled_state_percent": {"O 2p": 74, "Mn 3d": 24, "the rest": 2}, "shares_of_the_lowest_empty_state_percent": {"Mn 3d": 55, "O 2p": 31, "the rest": 13}, "other_spins_edge_below_the_valence_band_top_eV": 0.36, "other_spins_edge_above_the_conduction_band_bottom_eV": 0.85, "top_and_bottom_have_opposite_spins": false}, "structure": {"cell": {"a": 5.058, "b": 8.668, "c": 5.32, "beta": 106.86}, "sites": [["Na", "4g", 0, 0.3424, 0], ["Li", "2a", 0, 0, 0], ["Li", "2d", 0, 0.5, 0.5], ["Mn", "4h", 0, 0.1673, 0.5], ["O", "4i", 0.1928, 0, 0.7133], ["O", "8j", 0.2422, 0.3239, 0.7007]], "relaxed_in": "r²SCAN+U (U = 1.7 eV on Mn)", "starting_structure": "a calculated one, made by putting other elements into a structure from the Materials Project or the Crystallography Open Database and relaxing it with the learned potential PET-OMat"}, "ground_state": {"method": "r²SCAN+U", "program": "our DFT code", "energy_above_hull_meV_per_atom": 15, "magnetic_order": "ferromagnetic", "kind_of_order_is_decided_in_this_method": false}, "notes_on_the_results": {"notes": ["The remaining notes are on the crystal's structure and ground state.", "The magnetic order is undecided, since the lowest states are too close to rank with confidence.", "The gap depends on the order: in r²SCAN+U and on the same k-points, another state, with opposed spins and no net moment, has a gap that is 0.26 eV wider."]}, "run_times": {"this_property": ["Our DFT code, r²SCAN+U single point with density of states (12 atoms, 180 k-points, 1,859-point k-mesh for the density of states, spin-polarised): 72 s on 16 vCPUs (Intel Xeon)."]}}